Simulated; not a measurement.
{"formula": "Bi2Se3", "space_group": "R-3m", "property": "a dopant's or impurity's charge states, levels and formation energy", "of": {"defect": "interstitial Ni"}, "series": ["Guests between the atoms in Bi2Se3 (R-3m)", "Ni between the atoms in different crystals"], "results": {"r²SCAN+rVV10": {"method": {"name": "r²SCAN+rVV10 supercell at one k-point, searched from several starting structures in PBEsol, corrected for its size, and set against HSE06's band edges, with the energies of the states that are stable or nearly so from a larger supercell of 95 atoms at four k-points", "program": "VASP 6.6.1 for the supercells and the alignment of the band edges, and our DFT code for the host's permittivities, gap in HSE06 and competing phases, with our own scripts for the search, the relaxations and the size correction", "known_error": "As it's run here, against 10 measured levels of interstitials (all in Si or Ge), this method was 0.08 eV off on average, or 7% of the gap (18% at worst), where guessing mid-gap is 27% off. Any that it didn't find in the gap (2) count as at its edge. That passed our mark. For impurities of all sorts it missed our pass mark in Ge, since it lacked over a fifth of the levels and it often mistook the change from one guest to another: 29 levels were 24% of the gap off on average, and mostly too high. The tests of the method as it's run here weren't blind: the calculation, and our rules for which values count, were refined after results on those cases had been seen, though nothing was fitted to them. Formation energies were checked only for 8 interstitial 3d metals in Si, and were 0.43 eV (16%) from measured ones on average, and mostly too low.", "formation_energies": "They are VASP's, all lowered by 0.05 eV, which is our DFT code's difference from it on single points at a charge of +2, each with its own elements. That is because VASP's PAW files here are lighter."}, "values": {"host_band_gap_in_HSE06_eV": 0.81, "stable_charges": [2, 1, 0], "further_charges_may_be_stable": true, "transition_levels": [{"charges": "+2/+1", "above_valence_band_eV": 0.58, "below_conduction_band_eV": 0.23}, {"charges": "+1/0", "above_valence_band_eV": 0.69, "below_conduction_band_eV": 0.12}], "formation_energy_with_fermi_level_at_valence_band_top_eV": {"+2": -0.28, "+1": 0.3, "0": 0.98}, "formation_energy_with_fermi_level_in_mid_gap_eV": 0.53, "growth_for_these_energies": {"favours_the_defect": "most", "chemical_potentials_from_elements_at_0_K_eV": {"Ni": -0.07}, "in_equilibrium_with": ["solid Ni₃Bi₂Se₂ from the Materials Project", "solid NiSe from the Materials Project"]}, "unpaired_electrons": {"+2": 2, "+1": 1, "0": 0}}, "bader_charges": {"method": "Bader's partition of r²SCAN+rVV10's density in our DFT code, on VASP's structures and spins, in units of e. They are usually much smaller than formal charges.", "by_the_cell's_charge": {"+2": {"guest": 0.72, "nearest_neighbours": [{"element": "Se", "count": 6, "mean_charge": -0.68, "in_the_perfect_crystal": -0.66}]}, "+1": {"guest": 0.42, "nearest_neighbours": [{"element": "Se", "count": 4, "mean_charge": -0.67, "in_the_perfect_crystal": -0.66}]}, "0": {"guest": 0.19, "nearest_neighbours": [{"element": "Bi", "count": 1, "mean_charge": 1.04, "in_the_perfect_crystal": 1.11}, {"element": "Se", "count": 4, "mean_charge": -0.65, "in_the_perfect_crystal": -0.66}]}}}, "second_code": {"method": "Our DFT code repeated the stable states in r²SCAN+rVV10 as single points on VASP's structures and spins, with its own PAW files and its own energies of the elements. It then searched each for a lower electronic state, with the spin free and the atoms held. The structures, the band edges, any change in a larger supercell and any hydrogen-like estimate are taken from the first calculation, so those aren't checked.", "levels_above_valence_band": {"(+2/+1)": {"VASP_eV": 0.58, "dft_eV": 0.61, "difference_as_percent_of_the_gap": 4.3}, "(+1/0)": {"VASP_eV": 0.69, "dft_eV": 0.72, "difference_as_percent_of_the_gap": 4.6}}, "formation_energy_from_the_elements_in_mid_gap": {"VASP_eV": 0.5, "dft_eV": 0.45, "difference_as_percent": -9.2}, "search_by_charge": {"+2": "It found no state more than 0.05 eV lower.", "+1": "It found no state more than 0.05 eV lower.", "0": "It found no state more than 0.05 eV lower."}}, "g0w0": {"method": "Our DFT code ran G₀W₀ from r²SCAN, without spin–orbit coupling, on the host's own cell, with a k-mesh of 7×7×3, and on the defect's closed shells, with the supercell's 50 sites and one k-point. A closed shell's quasiparticle gives the level with the atoms held, and our own code corrects that for the cell's size, taking its charge as a point. VASP's energy of the relaxation that follows is added where an electron leaves, and subtracted where one arrives. A level that takes several electrons at once is the mean of its steps. These levels weren't converged in the cell's size or checked against measurements, and a d or f level can depend strongly on the functional from which G₀W₀ starts.", "host's_gap_eV": 0.81, "levels": {"(+1/0)": {"r²SCAN+rVV10's_level_as_percent_of_HSE06's_gap": 85, "G₀W₀'s_level_above_its_valence_band_eV": 0.74, "as_percent_of_its_gap": 92, "steps": [{"from_charge": 0, "to_charge": 1, "G₀W₀'s_level_with_the_atoms_held_eV": 0.42, "r²SCAN+rVV10's_relaxation_energy_eV": 0.34, "change_in_a_larger_supercell_eV": -0.02}]}}}}, "HSE06": {"method": {"name": "HSE06 supercell at one k-point, with the atoms relaxed from where r²SCAN+rVV10 left them after a search in PBEsol, and corrected for its size, with r²SCAN+rVV10's changes of energy in a larger supercell of 95 atoms at four k-points", "program": "Our DFT code, after the semilocal runs in VASP 6.6.1, with our own scripts for the search, the relaxations and the size correction", "known_error": "As it's run here, against 9 measured levels of interstitials (all in Si or Ge), this method was 0.13 eV off on average, or 12% of the gap (28% at worst), where guessing mid-gap is 26% off. Any that it didn't find in the gap (2) count as at its edge. That missed our pass mark, since it lacked over a fifth of the levels. It gave no value for 1 more. For impurities of all sorts it missed our pass mark in Ge, since it lacked over a fifth of the levels and it often mistook the change from one guest to another: 30 levels were 24% of the gap off on average, and mostly too high. The tests of the method as it's run here weren't blind: the calculation, and our rules for which values count, were refined after results on those cases had been seen, though nothing was fitted to them."}, "values": {"host_band_gap_eV": 0.84, "stable_charges": [2, 1, 0], "further_charges_may_be_stable": true, "transition_levels": [{"charges": "+2/+1", "above_valence_band_eV": 0.64, "below_conduction_band_eV": 0.2}, {"charges": "+1/0", "above_valence_band_eV": null, "below_conduction_band_eV": null}], "capture_of_a_carrier": {"check_of_the_relaxation_energy": {"method": "r²SCAN+rVV10 in VASP, on its own structures, corrected for each cell's size", "in_the_first_supercell_at_one_k_point_eV": 0.49, "in_95_atoms_with_four_k_points_eV": 0.33, "note": "If the defect's level is nearly degenerate, those four can hide a real Jahn–Teller distortion, and that cell's value may itself be too low."}, "doubt": "In r²SCAN+rVV10 a larger supercell with four k-points makes the relaxation energy 33% lower. If the defect's level is nearly degenerate, those four can hide a real Jahn–Teller distortion, and that cell's value may itself be too low. Neither cell's value is known to be right. This capture's own is the first cell's, so it and the distance, Huang–Rhys factor, barrier and emission that go with it can't be trusted. The zero-phonon line doesn't depend on it.", "charge_before": 1, "captures": "hole", "zero_phonon_line_eV": 0.64, "relaxation_energy_eV": 0.51, "mean_phonon_energy_meV": null, "huang_rhys_factor": null, "classical_barrier_to_nonradiative_capture_eV": null, "emission_peak_if_radiative_eV": null, "emission_width_at_300_K_eV": null}}}, "DD-RSH-CAM": {"method": {"name": "DD-RSH-CAM supercell at one k-point, with the atoms relaxed from where r²SCAN+rVV10 left them after a search in PBEsol, and corrected for its size, with r²SCAN+rVV10's changes of energy in a larger supercell of 95 atoms at four k-points", "program": "Our DFT code, after the semilocal runs in VASP 6.6.1, with our own scripts for the search, the relaxations and the size correction", "known_error": "As it's run here, against 9 measured levels of interstitials (all in Si or Ge), this method was 0.23 eV off on average, or 20% of the gap (54% at worst), and mostly too high, where guessing mid-gap is 26% off. Any that it didn't find in the gap (2) count as at its edge. That missed our pass mark, since it lacked over a fifth of the levels. It gave no value for 1 more. For impurities of all sorts it missed our pass mark in Ge, since it lacked over a fifth of the levels and it often mistook the change from one guest to another: 30 levels were 23% of the gap off on average, and mostly too high. The tests of the method as it's run here weren't blind: the calculation, and our rules for which values count, were refined after results on those cases had been seen, though nothing was fitted to them."}, "values": {"host_band_gap_eV": 0.75, "stable_charges": null, "transition_levels": [{"charges": "+2/+1", "above_valence_band_eV": null, "below_conduction_band_eV": null}, {"charges": "+1/0", "above_valence_band_eV": null, "below_conduction_band_eV": null}]}}}, "formation_energy_from_the_elements_in_mid_gap": {"about": "The guest comes from its element at 0 K, and any atom that it replaces returns to its own, so no compound limits their chemical potentials. The Fermi level is in the middle of HSE06's gap, and each method has its own lowest charge there. The elements have r²SCAN's structures and magnetic orders in each method, but for weak moments and moves worth under 0.05 eV, and any change that r²SCAN found in a larger supercell is added in each. Unless it's noted otherwise, the r²SCAN and rev-vdW-DF2 values are VASP's, shifted by our DFT code's difference from it on single points in r²SCAN. The HSE06 value comes from the same code and supercells as its levels, with no dispersion forces. The rev-vdW-DF2 value comes from single points in VASP on r²SCAN's structures and spins, at each charge within 0.5 eV of the lowest in r²SCAN. HSE06's and rev-vdW-DF2's formation energies haven't been checked against measurements. The charge in mid-gap is +2 in r²SCAN+rVV10, +2 in HSE06, 0 in rev-vdW-DF2. HSE06's value rests on elemental Ni, and a hybrid is poorly suited to a magnetic metal.", "r²SCAN+rVV10": {"program": "VASP, shifted towards our DFT code", "charge": 2, "energy_eV": 0.45}, "HSE06": {"program": "our DFT code", "charge": 2, "energy_eV": -0.31, "by_charge_with_fermi_level_at_valence_band_top_eV": {"+2": -1.15, "+1": -0.52}}, "rev-vdW-DF2": {"program": "VASP, shifted towards our DFT code", "charge": 0, "energy_eV": 0.66}, "agreement": {"on_the_sign": "they disagree", "spread_eV": 0.97, "spread_as_percent_of_the_mean_size": 205}}, "explaining_quantities": {"about": "These are for the first supercell, and the charges that came out stable, except those whose energy is only an estimate. Each functional relaxes from the last one's structure, and stops once it's predicted to gain under 8 meV more (16 in r²SCAN, after its first step), so distances may be a few hundredths of an Å off its own minimum, or still the last one's. One k-point can split bonds that should be equal, by as much as 6% for a soft centre in a narrow gap, and so a splitting of that size doesn't show a real distortion. A guest's move off its site may be false too. Orbitals are Kohn–Sham ones at the supercell's one k-point, which misses the band edges, and count from that functional's own valence-band top with no correction for the cell's charge, so they aren't transition levels. The nearest atoms needn't all be bonded.", "host_band_edges_on_r²SCAN+rVV10's_structure_with_the_mean_potentials_aligned": {"r²SCAN+rVV10": {"valence_band_top_eV": 0.0, "conduction_band_bottom_eV": 0.59}, "HSE06": {"valence_band_top_eV": -0.17, "conduction_band_bottom_eV": 0.64}}, "host_static_permittivity_in_r²SCAN_principal_values": [14.5, 81.7, 81.7], "r²SCAN+rVV10": {"moments_and_shares": "within VASP's atomic spheres", "by_charge": {"+2": {"nearest_atoms_Å": {"Se": [2.6, 2.61, 2.61, 2.61, 2.62, 2.62], "Bi": [3.22, 3.22]}, "largest_move_of_a_host_atom_Å": 0.27, "the_cell's_moment_μB": 2, "moment_on_the_guest_μB": 1.31, "highest_filled_orbital": {"eV": -0.31, "percent_on_the_guest": 1}, "lowest_empty_orbital": {"eV": 0.64, "percent_on_the_guest": 59}}, "+1": {"nearest_atoms_Å": {"Se": [2.33, 2.39, 2.39, 2.46]}, "largest_move_of_a_host_atom_Å": 0.1, "the_cell's_moment_μB": 1, "moment_on_the_guest_μB": 0.79, "highest_filled_orbital": {"eV": 0.25, "percent_on_the_guest": 68}, "lowest_empty_orbital": {"eV": 0.82, "percent_on_the_guest": 64}}, "0": {"nearest_atoms_Å": {"Se": [2.39, 2.41, 2.42, 2.44], "Bi": [2.9, 2.95, 2.95]}, "largest_move_of_a_host_atom_Å": 0.15, "the_cell's_moment_μB": 0, "highest_filled_orbital": {"eV": 0.19, "percent_on_the_guest": 57}, "lowest_empty_orbital": {"eV": 1.13, "percent_on_the_guest": 2}}}}, "HSE06": {"moments_and_shares": "Hirshfeld's and Voronoi's, in our DFT code", "by_charge": {"+2": {"nearest_atoms_Å": {"Se": [2.63, 2.64, 2.65, 2.65, 2.65, 2.65], "Bi": [3.25, 3.25]}, "largest_move_of_a_host_atom_Å": 0.28, "the_cell's_moment_μB": 2, "moment_on_the_guest_μB": 1.5, "highest_filled_orbital": {"eV": -0.3, "percent_on_the_guest": 0}, "lowest_empty_orbital": {"eV": 1.32, "percent_on_the_guest": 19}}, "+1": {"nearest_atoms_Å": {"Se": [2.39, 2.44, 2.44, 2.51]}, "largest_move_of_a_host_atom_Å": 0.14, "the_cell's_moment_μB": 1, "moment_on_the_guest_μB": 0.93, "highest_filled_orbital": {"eV": -0.1, "percent_on_the_guest": 36}, "lowest_empty_orbital": {"eV": 1.41, "percent_on_the_guest": 1}}}}, "DD-RSH-CAM": {"moments_and_shares": "Hirshfeld's and Voronoi's, in our DFT code", "by_charge": {"+2": {"is_settled": false, "nearest_atoms_Å": {"Se": [2.67, 2.68, 2.68, 2.68, 2.69, 2.69], "Bi": [3.27, 3.27]}, "largest_move_of_a_host_atom_Å": 0.31, "the_cell's_moment_μB": 2, "moment_on_the_guest_μB": 1.79, "highest_filled_orbital": {"eV": -0.34, "percent_on_the_guest": 0}, "lowest_empty_orbital": {"eV": 1.31, "percent_on_the_guest": 1}}}}}, "structure": {"host": {"relaxed_in": "r²SCAN+rVV10", "relaxed_by": "our DFT code", "cell": {"a": 4.145, "c": 29.28}, "sites": [["Bi", "6c", 0, 0, 0.3994], ["Se", "3a", 0, 0, 0], ["Se", "6c", 0, 0, 0.2143]], "starting_structure": "a measured one from the Crystallography Open Database"}, "defect_in_r²SCAN+rVV10": {"supercell_vectors_Å": [[-10.362, 3.589, 0.0], [-4.145, -4.786, -9.76], [-6.217, -5.982, 9.76]], "the_16_nearest_atoms_from_the_guest_by_charge_Å": {"+2": [["Se", -1.9, -1.08, -1.4], ["Se", 1.91, 1.09, 1.4], ["Se", -1.91, 1.09, 1.41], ["Se", 1.92, -1.09, -1.4], ["Se", 0.03, -2.22, 1.39], ["Se", -0.02, 2.22, -1.39], ["Bi", -0.01, 0.0, -3.22], ["Bi", 0.01, 0.01, 3.22], ["Se", -4.16, -2.38, 1.36], ["Se", 4.17, 2.39, -1.36], ["Se", 0.03, -4.81, -1.36], ["Se", -0.02, 4.82, 1.37], ["Se", -4.17, 2.44, -1.38], ["Se", 4.18, -2.43, 1.39], ["Bi", -2.12, -3.55, 2.88], ["Bi", 2.13, 3.56, -2.88]], "+1": [["Se", 0.02, -0.07, 2.33], ["Se", 2.08, 1.1, -0.44], ["Se", -2.06, 1.13, -0.46], ["Se", 0.0, -2.42, -0.46], ["Bi", 0.01, 2.37, -2.02], ["Bi", 2.1, -1.29, -2.06], ["Bi", -2.11, -1.28, -2.07], ["Se", 0.01, -0.06, -3.97], ["Bi", 0.01, 2.4, 3.84], ["Bi", 2.17, -1.28, 3.83], ["Bi", -2.14, -1.3, 3.85], ["Se", -2.07, 3.53, 2.27], ["Se", 2.08, 3.53, 2.29], ["Se", -4.16, -0.08, 2.29], ["Se", 4.16, -0.08, 2.3], ["Se", 0.03, 4.75, -0.48]], "0": [["Se", -2.07, 1.19, -0.16], ["Se", 2.1, 1.18, -0.14], ["Se", 0.01, -2.41, -0.15], ["Se", 0.01, -0.04, 2.44], ["Bi", 0.02, 2.31, -1.76], ["Bi", 2.03, -1.21, -1.76], ["Bi", -2.02, -1.21, -1.78], ["Se", 0.01, -0.04, -3.8], ["Bi", 0.02, 2.38, 4.05], ["Bi", 2.09, -1.23, 4.04], ["Bi", -2.09, -1.26, 4.05], ["Se", 0.03, 4.76, -0.27], ["Se", -4.13, -2.42, -0.27], ["Se", 2.09, 3.55, 2.5], ["Se", -2.07, 3.56, 2.51], ["Se", 4.17, -2.42, -0.28]]}}}, "notes": {"on all the methods": ["Charges from +4 to 0 were calculated, in a supercell of 50 atoms whose images lie 11.0 Å apart. There, at one mean-value k-point, away from Γ, VASP relaxed 135 defect structures with PBEsol, and then, with r²SCAN+rVV10, the best at each charge that the defect held. A relaxation stops, often at its first step in the second functional, once it is predicted to gain under 4 meV more in the first or 8 meV in the second (16 after its first step), and that gain is counted. One that runs out of steps may have up to 50 meV left. The size correction (after Kumagai and Oba) uses a static permittivity of 15 to 82 by axis. Of the structures in PBEsol, 96 began from random places, at charges of +4, +2, +1 and 0. An earlier best structure at each such charge was also relaxed further in PBEsol, towards a tolerance of 0.2 meV. Where PBEsol left other forms near the best there, the lowest few were relaxed in r²SCAN+rVV10 too. Last, three in PBEsol began from the best structure of a nearby charge. That stage found no clearly lower state that is counted. Since the first supercell's size can decide between close structures, six more of them, at charges of +2, +1 and 0, were relaxed in r²SCAN+rVV10 in a larger one too. No clearly lower state came of that.", "Only its likeliest places and some random ones were calculated, so a lower one may have been missed.", "A guest that takes a host atom's site, and leaves that atom between the others, can count as this defect too, but the search often misses such forms. The values aren't compared with those of the two as separate defects, which may cost less.", "Only the nearest neighbours are listed, so longer bonds may be left out.", "Every value leaves out spin–orbit coupling, which in r²SCAN+rVV10 narrows the host's gap by 0.55 eV (91%).", "The host was relaxed with its symmetry kept. On a coarser k-mesh that both codes took, VASP's gap with the supercell's PAW files differs from our DFT code's in HSE06 by +0.001 eV (+0.1%), and in DD-RSH-CAM by +0.022 eV (+3.0%).", "DD-RSH-CAM's share of exact exchange comes from the electronic permittivity in r²SCAN, and wasn't made self-consistent. Fitted to the screening in the random-phase approximation on r²SCAN's bands, its inverse range is 1.19 Å⁻¹.", "Spin–orbit coupling closes the host's gap in r²SCAN, or nearly does, and may invert its bands, so that gap's change may understate how far the edges move.", "The search can still miss a lower structure. In 91 settled defects of a random sample, twelve further random starting structures at each charge that they held lowered the least energy at some Fermi level by over 0.1 eV in 11, in r²SCAN's first supercell. The median of those falls was 0.4 eV (17% of the gap), and the largest 1.9 eV. Counting unstable charges too, 27 of 424 states fell by over 0.1 eV. This record's search had one more round than was tested there, and how often that still misses a structure wasn't measured.", "To scale any error here, 0.1 eV is 12% of this crystal's gap in HSE06. The tests and other runs of ours that the methods' notes cite mostly used earlier builds of the programs."], "on r²SCAN+rVV10": ["Aligned by the mean electrostatic potential, HSE06's valence-band top lies 0.17 eV below r²SCAN+rVV10's, and its conduction-band bottom 0.05 eV above r²SCAN+rVV10's, whose gap is 0.59 eV with the supercell's settings. Unless it is said below, a deep level stays put while those edges move, so its depth changes by that edge's shift.", "With r²SCAN+rVV10, VASP also relaxed the states that are stable or nearly so in a larger supercell, of 95 atoms whose images lie 14.3 Å apart, and corrected them likewise. That changed their energies by +0.17 eV at +2, +0.02 eV at +1 and 0.00 eV at 0. In that cell they and the perfect crystal were last relaxed with four k-points in place of one, which by itself changed their energies by up to 0.02 eV. The results include those changes, while the structures and the relaxation that follows a capture are the first cell's. Any other charge takes the change of the nearest one that was repeated. Counting from the valence-band top, the first cell alone gave (+2/0) at 0.72 eV. A still larger cell might move (+2/+1) and the formation energy by up to as much again, either way.", "At a charge of +2, with two unpaired electrons and 73% of the atoms' spin on one Ni, it has 6 Se at 2.61 Å. At a charge of +1, with one unpaired electron and 80% of the atoms' spin on one Ni, it has 4 Se at 2.33 to 2.46 Å. At a charge of 0, it has 4 Se at 2.39 to 2.44 Å and 1 Bi at 2.90 Å.", "From its element at 0 K, whatever else that would form, it costs 0.07 eV less.", "At a charge of +1 the defect can capture a hole from the valence-band top, which frees 0.58 eV. The atoms then rearrange, by 21.1 amu^½ Å in mass-weighted distance, and give 0.49 eV to phonons. Of that relaxation, 0.10 eV is the correction for the cell's size, mostly for the ions' polarisation beyond it. The motion and its forces are only those within the cell. An atom moves by 1.5 Å or more, even to the nearest copy of the final structure. Any error in HSE06's gap passes into these energies. So this capture's relaxation probably includes a step from one well to another, which one pair of parabolas doesn't describe, and no phonon energy, Huang–Rhys factor, barrier or width is given. This isn't the light of a transition within Ni's own d or f shells, which wasn't calculated. In our tests of an earlier version of this method in GaN, emission peaks were 0.15 to 0.9 eV too low, or 4 to 26% of its gap. In r²SCAN+rVV10 a larger supercell with four k-points makes the relaxation energy 33% lower. If the defect's level is nearly degenerate, those four can hide a real Jahn–Teller distortion, and that cell's value may itself be too low. Neither cell's value is known to be right. This capture's own is the first cell's, so it and the distance, Huang–Rhys factor, barrier and emission that go with it can't be trusted. The zero-phonon line doesn't depend on it.", "Where Ni has a partly filled d or f shell, its levels are less sure, since r²SCAN misplaces such a shell. No run was made at a negative charge, since the search stops where PBEsol shows no level of the defect's own for more electrons, so such a state isn't ruled out.", "These numbers aren't settled, and are only for information. With the Fermi level at the valence-band top, the formation energy came out at 0.19 eV at a charge of +4.", "With the Fermi level less than 0.14 eV above the valence-band top its energy is below zero, so it would form until it had pushed the Fermi level back.", "The charge +1 is stable by only 0.05 eV, which is within this method's error, so it may not be stable at all.", "The chemical potentials rest on energies at 0 K in r²SCAN+rVV10, by our DFT code, of the elements, the host and any competing phases, each relaxed within its symmetry and searched for lower magnetic states in small cells. Those phases were picked from lists of known and predicted crystals by earlier calculations and learned potentials' estimates, so one may have been missed. Unmeasured cells that seem to be only the host with a little of the guest weren't counted."], "on HSE06": ["Our DFT code then relaxed the perfect cell and four of the defect's structures in HSE06, on the same lattice but without dispersion forces. The perfect cell's atoms moved by up to 0.03 Å, which gained 0.04 eV, and the defect's structures were given the same moves beforehand. The valence-band top and the gap of 0.84 eV are HSE06's by our DFT code for the crystal's own cell, whose atoms were relaxed likewise, but on a k-mesh and with its symmetry kept. That widened the gap by 0.03 eV.", "At each structure's end our DFT code searched for a lower electronic state, with the net spin free. The atoms were held in that search, so it can miss a state that is lower only once they have moved. At a charge of +4 it found a state 0.16 eV lower, with a net moment of 0.0 μB, which isn't counted, since a carrier is in a band or a wide orbital there, which gains too much by exchange with itself in so small a cell.", "With r²SCAN+rVV10, VASP also relaxed the states that are stable or nearly so in a larger supercell, of 95 atoms whose images lie 14.3 Å apart, and corrected them likewise. That changed their energies by +0.17 eV at +2, +0.02 eV at +1 and 0.00 eV at 0. In that cell they and the perfect crystal were last relaxed with four k-points in place of one, which by itself changed their energies by up to 0.02 eV. HSE06 wasn't run in that cell, and its energies at those charges are given the same changes. A still larger cell might move a level by up to as much again, either way. Any other charge takes the change of the nearest one that was repeated.", "As the Fermi level rises through the gap, the defect's charge goes from +2 to +1, then 0. (+2/+1) lies 0.64 eV above the valence-band top and 0.20 eV below the conduction-band bottom. (+1/0) isn't settled: at a charge of 0, a further electron may well be held like the one before it, but this method can't show by how much. It isn't known whether the defect can turn negative.", "Counting from the valence-band top, the study from r²SCAN+rVV10's energies, in HSE06's gap of 0.81 eV on r²SCAN's structure, has (+2/+1) at 0.58 eV; (+1/0) at 0.69 eV.", "At a charge of +2, with two unpaired electrons and 75% of the atoms' spin on one Ni, it has 6 Se at 2.64 Å. At a charge of +1, with one unpaired electron and 91% of the atoms' spin on one Ni, it has 4 Se at 2.39 to 2.51 Å.", "The defect's own relaxation in HSE06 gained 0.05 eV at +4, 0.01 eV at +2, 0.05 eV at +1 and 0.04 eV at 0.", "At a charge of +1 the defect can capture a hole from the valence-band top, which frees 0.64 eV. The atoms then rearrange, by 21.0 amu^½ Å in mass-weighted distance, and give 0.51 eV to phonons. Of that relaxation, 0.10 eV is the correction for the cell's size, mostly for the ions' polarisation beyond it. The motion and its forces are only those within the cell. An atom moves by 1.5 Å or more, even to the nearest copy of the final structure. Any error in HSE06's gap passes into these energies. So this capture's relaxation probably includes a step from one well to another, which one pair of parabolas doesn't describe, and no phonon energy, Huang–Rhys factor, barrier or width is given. This isn't the light of a transition within Ni's own d or f shells, which wasn't calculated. This hybrid's light, as it's calculated here, wasn't checked against measurement. In r²SCAN+rVV10 a larger supercell with four k-points makes the relaxation energy 33% lower. If the defect's level is nearly degenerate, those four can hide a real Jahn–Teller distortion, and that cell's value may itself be too low. Neither cell's value is known to be right. This capture's own is the first cell's, so it and the distance, Huang–Rhys factor, barrier and emission that go with it can't be trusted. The zero-phonon line doesn't depend on it.", "Where Ni has a partly filled d or f shell, its levels are less sure, since its starting structures and spins come from semilocal functionals, and a hybrid too can misplace such a shell.", "These further numbers aren't settled. By HSE06's own states, at +4, +2, +1 and 0, (+1/0) lies 0.51 eV inside the conduction band."], "on DD-RSH-CAM": ["Our DFT code then relaxed the perfect cell and four of the defect's structures in DD-RSH-CAM, on the same lattice but without dispersion forces. The perfect cell's atoms moved by up to 0.01 Å, which gained 0.01 eV, and the defect's structures were given the same moves beforehand. The valence-band top and the gap of 0.75 eV are DD-RSH-CAM's by our DFT code for the crystal's own cell, whose atoms were relaxed likewise, but on a k-mesh and with its symmetry kept. That widened the gap by 0.02 eV. DD-RSH-CAM's share of exact exchange falls from 100% at short range to 6% at long range, which is the inverse of the crystal's electronic permittivity, and is half way between at 0.4 Å.", "At each structure's end our DFT code searched for a lower electronic state, with the net spin free. The atoms were held in that search, so it can miss a state that is lower only once they have moved. At a charge of 0 it found a state 1.17 eV lower, with a net moment of 0.0 μB, which isn't counted, since a carrier is in a band or a wide orbital there, which gains too much by exchange with itself in so small a cell.", "With r²SCAN+rVV10, VASP also relaxed the states that are stable or nearly so in a larger supercell, of 95 atoms whose images lie 14.3 Å apart, and corrected them likewise. That changed their energies by +0.17 eV at +2, +0.02 eV at +1 and 0.00 eV at 0. In that cell they and the perfect crystal were last relaxed with four k-points in place of one, which by itself changed their energies by up to 0.02 eV. DD-RSH-CAM wasn't run in that cell, and its energies at those charges are given the same changes. A still larger cell might move a level by up to as much again, either way. Any other charge takes the change of the nearest one that was repeated.", "As the Fermi level rises through the gap, the defect's charge seems to go from +2 to +1, then 0. (+2/+1) isn't settled: at a charge of +1, a further electron may well be held like the one before it, but this method can't show by how much. (+1/0) isn't settled: at a charge of +1, a further electron may well be held like the one before it, but this method can't show by how much. It isn't known whether the defect can turn negative.", "Counting from the valence-band top, the study from r²SCAN+rVV10's energies, in HSE06's gap of 0.8 eV, has (+2/+1) at 0.58 eV; (+1/0) at 0.69 eV. That puts (+2/+1) 0.23 eV and (+1/0) 0.12 eV below HSE06's conduction-band bottom.", "At a charge of +2, with two unpaired electrons and 90% of the atoms' spin on one Ni, it has 6 Se at 2.68 Å.", "In DD-RSH-CAM some of the charge is in a band at a charge of +4, so that state is left out.", "The defect's own relaxation in DD-RSH-CAM gained 0.08 eV at +2, 0.15 eV at +1 and 0.02 eV at 0.", "Where Ni has a partly filled d or f shell, its levels are less sure, since its starting structures and spins come from semilocal functionals, and a hybrid too can misplace such a shell.", "These further numbers aren't settled. By DD-RSH-CAM's own states, at +4, +2, +1 and 0, (+2/+1) lies 0.85 eV inside the conduction band, and (+1/0) lies 2.08 eV inside the conduction band."]}, "run_times": ["HSE06 single point, with a search for lower states, in our DFT code, 2 runs (50 to 51 atoms): 756 to 2,905 s each on 8 vCPUs (Intel Xeon).", "HSE06 relaxation, with a search for lower states, in our DFT code, 6 runs (50 to 51 atoms): 748 to 3,460 s each on 8 vCPUs (AMD EPYC, Intel Xeon).", "HSE06 band edges of the host in our DFT code, 2 runs (5 atoms): 11 to 29 s each on 16 vCPUs (AMD EPYC, Intel Xeon).", "HSE06 relaxation of the host's own cell in our DFT code (5 atoms): 45 s on 8 vCPUs (Intel Xeon).", "DD-RSH-CAM single point, with a search for lower states, in our DFT code (50 atoms): 324 s on 8 vCPUs (AMD EPYC).", "DD-RSH-CAM relaxation, with a search for lower states, in our DFT code, 5 runs (50 to 51 atoms): 803 to 12,059 s each on 8 vCPUs (AMD EPYC, Intel Xeon).", "DD-RSH-CAM band edges of the host in our DFT code, 2 runs (5 atoms): 11 to 12 s each on 16 vCPUs (AMD EPYC).", "DD-RSH-CAM relaxation of the host's own cell in our DFT code (5 atoms): 32 s on 8 vCPUs (AMD EPYC).", "HSE06 single point of a reference in our DFT code (1 atoms): 94 s on 8 vCPUs (AMD EPYC).", "r²SCAN+rVV10 single point, with a search for lower states, in our DFT code, 4 runs (50 to 51 atoms): 56 to 313 s each on 8 vCPUs (AMD EPYC, Intel Xeon).", "r²SCAN+rVV10 single point of a reference in our DFT code (1 atoms): 5 s on 8 vCPUs (AMD EPYC).", "G₀W₀ of the host in our DFT code (5 atoms): 26 s on 16 vCPUs (AMD EPYC).", "G₀W₀ of a doped supercell in our DFT code (51 atoms): 73 s on 16 vCPUs (AMD EPYC)."]}